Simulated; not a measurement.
{"formula": "Fe2Pd9Au", "space_group": "P4/mmm", "property": "magnetocrystalline anisotropy and orbital moments", "method": {"name": "r²SCAN with spin–orbit coupling, in the projected form, by second variation, summed by tetrahedra", "program": "dft", "known_error": "On 20 ferromagnetic metals in our tests, given their measured structures and orders, it had the measured easy direction for 16 and the anisotropy constant within a factor of two for 10, but another order can reverse its sign. r²SCAN has no unique form for spins that can tilt. On 60 random magnets with small cells, in the DFT code but with smearing, older PAW data and coarser k-meshes, the spin–orbit part in its multicollinear form, which we trust less, differed from the projected form's by a median of 21%, and had the other sign for 6. In the projected form, second variation came within 10% of self-consistent runs for 56 of the 58 of those that had both."}, "notes": ["With so heavy an element, second variation can be a third off a self-consistent result.", "The anisotropy is for 0 K, and includes the dipolar energy. We haven't tested the orbital moments against measurements.", "An element's sites are numbered as they come in the structure.", "The remaining notes are on the crystal's structure and ground state.", "r²SCAN puts the magnetic metals Cr, Fe and Co too low in energy beside many of their compounds, so one that has been made can seem unstable, most of all where that element is among its competing phases.", "r²SCAN can give a metal moments that are too large, or that the real one lacks, and can choose the wrong order."], "structure": {"cell": {"a": 3.905, "c": 11.625}, "sites": [["Fe", "2g", 0, 0, 0.3328], ["Pd", "1c", 0.5, 0.5, 0], ["Pd", "2e", 0, 0.5, 0.5], ["Pd", "2h", 0.5, 0.5, 0.3382], ["Pd", "4i", 0, 0.5, 0.1772], ["Au", "1a", 0, 0, 0]], "relaxed_in": "r²SCAN", "starting_structure": "a calculated one from the Alexandria database"}, "values": {"anisotropy_constant_MJ_per_m3": -0.39, "anisotropy_energy_meV_per_magnetic_atom": -0.22, "easy_plane_at_right_angles_to": "c", "direction_is_clear_of_the_k_point_error": true, "field_that_turns_it_out_of_the_plane_T": 1.5, "spin_magnetisation_T": 0.64, "orbital_moments_μB": {"spins along c": {"Fe": 0.064, "Pd1": 0.026, "Pd2": 0.034, "Pd3": 0.034, "Pd4": 0.032, "Au": 0.017}, "spins along a": {"Fe": 0.064, "Pd1": 0.028, "Pd2": 0.036, "Pd3": 0.035, "Pd4": 0.033, "Au": 0.012}}}, "ground_state": {"method": "r²SCAN", "program": "dft", "energy_above_hull_meV_per_atom": 5, "magnetic_order": "ferromagnetic"}, "notes_on_the_results": {"notes": ["Spin–orbit coupling is added to the collinear state by second variation. In r²SCAN the spin moments within atomic spheres are Fe 3.56, Pd1 0.24, Pd2 0.37, Pd3 0.37, Pd4 0.32 μB. The magnetic atoms are taken to be those of Fe.", "The spins lie in the plane at right angles to c. Along c they cost 0.217 meV per magnetic atom more, so K = −0.393 MJ/m³, to within about 0.023 from the k-points and how they are summed.", "In meV per magnetic atom, the energy along a less that along c is made of −0.176 from spin–orbit coupling in second variation with smearing, −0.013 from removing the smearing and −0.029 from the dipolar fields between the atoms (without a sample's shape). Half the change in each element's spin–orbit energy is Fe −0.041, Pd −0.078, Au −0.045. That splits what two elements cause together equally between them, and would add up to the first part if second order were exact.", "Orbital moments are means over a site's atoms, projected on orthogonalised (Löwdin) atomic orbitals, in second variation, and positive where parallel to the atom's spin.", "As a magnet it has no easy axis, and so no magnetic hardness.", "The dipolar part is summed over the spin density of the run without spin–orbit coupling. It leaves out each atom's field on itself, taking an atom to be all the points that lie nearest to it.", "In its projected form, r²SCAN sees the spin density only along the direction that is being tested, so a tilt of the spins away from that direction has no exchange field.", "The finest k-mesh has 5,400 points. The directions' energies are summed on it by tetrahedra, which have no smearing but converge more slowly with the k-mesh. The density, the spin and orbital moments and the elements' shares have a Gaussian smearing of 0.1 eV. The PAW data and the cutoff, of 561 eV, are the defaults of the DFT code."]}, "run_times": {"this_property": ["r²SCAN single point (12 atoms, 200 k-points, spin-polarised): 37 s on 4 vCPUs (Intel Xeon).", "NumPy and SciPy, dipolar sum over the spin density: 8 s on 4 vCPUs (Intel Xeon).", "r²SCAN single point with force-theorem magnetic anisotropy, continued from the converged state, 2 runs (12 atoms, 200 k-points, spin-polarised): 5.2 min (1,600-point k-mesh for the non-self-consistent bands) and 12 min (5,400-point k-mesh for the non-self-consistent bands) on 4 vCPUs (Intel Xeon).", "Together these used 71 vCPU-minutes."]}}